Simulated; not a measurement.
{"formula": "Mg3CdS4", "space_group": "P-43m", "property": "electronic permittivity and Born charges", "method": {"name": "HSE06 perturbation theory, with the ions held, on the structure from r²SCAN", "program": "dft", "known_error": "In our tests of HSE06 on 19 crystals without moments, the electronic permittivity was typically 2% from the measured one, and at worst 35% too low."}, "notes": ["The indices and the reflectance, at normal incidence, hold well below the gap and above the vibrations, and the polarisability is by Clausius and Mossotti's relation.", "Tensors have x along a and y in the plane of a and b, and a Born tensor is that of the atom at its site's listed position, with a row for each direction of the field.", "The structure's stability wasn't tested in HSE06.", "The remaining notes are on the crystal's structure and ground state.", "The gap in r²SCAN is typically 20 to 30% too narrow, by our tests."], "values": {"electronic_permittivity": 4.07, "refractive_index": 2.02, "principal_refractive_indices": [2.016, 2.016, 2.016], "birefringence": 0.0, "reflectance_below_the_gap": 0.114, "electronic_polarisability_Å3_per_formula_unit": 22.5, "electronic_permittivity_tensor": [[4.07, 0, 0], [0, 4.07, 0], [0, 0, 4.07]], "born_charges_e": [{"site": "Mg", "mean": 1.92, "tensor": [[1.8, 0, 0], [0, 1.98, 0], [0, 0, 1.98]]}, {"site": "Cd", "mean": 2.06}, {"site": "S", "mean": -1.95, "tensor": [[-1.95, -0.06, -0.06], [-0.06, -1.95, -0.06], [-0.06, -0.06, -1.95]]}]}, "structure": {"cell": {"a": 5.714}, "sites": [["Mg", "3c", 0, 0.5, 0.5], ["Cd", "1a", 0, 0, 0], ["S", "4e", 0.2567, 0.2567, 0.2567]], "relaxed_in": "r²SCAN", "starting_structure": "a calculated one, made by putting other elements into a structure from the Materials Project or the Crystallography Open Database and relaxing it with the learned potential PET-OMat"}, "ground_state": {"method": "r²SCAN", "program": "dft", "energy_above_hull_meV_per_atom": 24, "magnetic_order": "none"}, "run_times": {"this_property": ["HSE06 single point (8 atoms, 3×3×3 k-mesh): 8 s on 16 vCPUs (AMD EPYC).", "HSE06 DFPT permittivity and Born charges with their ground state (8 atoms, 3×3×3 k-mesh, 4×4×4 k-mesh for the field's response in a reduced basis, 8×8×8 k-mesh for the sum of the electric susceptibility, 3×3×3 k-mesh for the exact exchange in that response): 5.3 min on 16 vCPUs (AMD EPYC).", "Together these used 88 vCPU-minutes."]}}